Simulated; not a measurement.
{"formula": "Zr6RuSi2", "space_group": "P-62m", "property": "plasma frequency and Fermi velocity", "method": {"name": "r²SCAN", "program": "The DFT code and BoltzTraP2 26.3.1", "known_error": "In our tests on 28 metals, its plasma frequencies missed the measured ones by 13% in the median and were mostly too high, most of all in the magnets Fe and FeSn, at 1.7 and 2.6 times the measured."}, "notes": ["BoltzTraP2 interpolated the bands from 266 irreducible k-points. The sums over the Fermi surface are at 300 K, without spin–orbit coupling. The plasma frequency is Drude's, unscreened. All electrons are taken to have one mean free path λ, which isn't calculated. Correlations that make electrons heavier are left out."], "values": {"plasma_frequency_eV": 3.15, "rms_fermi_velocity_1e5_m_per_s": 2.55, "resistivity_times_mean_free_path_1e-16_ohm_m2": 13.7, "lowest_plasma_frequency_eV": 2.62, "highest_plasma_frequency_eV": 4.01, "resistivity_times_mean_free_path_along_best_axis_1e-16_ohm_m2": 9.0, "resistivity_times_mean_free_path_along_worst_axis_1e-16_ohm_m2": 18.6}, "structure": {"cell": {"a": 7.581, "c": 3.563}, "sites": [["Zr", "3f", 0.4136, 0, 0], ["Zr", "3g", 0.742, 0, 0.5], ["Ru", "1a", 0, 0, 0], ["Si", "2d", "1/3", "2/3", 0.5]], "relaxed_in": "r²SCAN", "starting_structure": "a calculated one from the Alexandria database"}, "ground_state": {"method": "r²SCAN", "program": "dft", "energy_above_hull_meV_per_atom": 114, "magnetic_order": "none"}, "notes_on_the_results": {"notes": ["The plasma frequency is 2.62 eV in the ab plane and 4.01 along c, with a root mean square of 3.15. On their own k-mesh, these sums have 1.15 states per eV and atom at the Fermi level.", "The resistivity times λ is 18.6 × 10⁻¹⁶ Ω m² in the ab plane and 9.00 along c, with a harmonic mean of 13.7."]}, "run_times": {"this_property": ["r²SCAN single point with band energies, 2 runs (9 atoms, 297 k-points): 26 s (bands at 49 k-points) and 39 s (bands at 120 k-points) on 4 vCPUs (Intel Xeon).", "r²SCAN single point with band energies, 3 runs (9 atoms, 297 k-points): from 19 s (bands at 266 k-points) to 28 s (bands at 320 k-points) on 16 vCPUs (Intel Xeon), summing to 72 s.", "BoltzTraP2, band interpolation and Boltzmann transport, 3 runs (9 atoms, 9 bands): from 3 s (49 irreducible k-points) to 4 s (266 irreducible k-points) on 4 vCPUs (AMD EPYC), summing to 10 s.", "Together these used 24 vCPU-minutes."]}}